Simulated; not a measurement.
{"formula": "CuMg5O6", "space_group": "C2/m", "property": "electric field gradients and quadrupole couplings", "method": {"name": "r²SCAN", "program": "dft", "known_error": "In our tests on 74 crystals, none a known magnet or with a U, 83 quadrupole couplings lay typically 10% from the measured ones, but small ones can be far off, and in four salts with nearly degenerate d orbitals Fe's Mössbauer splittings were mostly 1.6 to 3 times too large."}, "notes": ["The gradients are for atoms at rest. Vzz is the tensor's principal value of largest size. A coupling is the size of eQVzz/h, for the isotope's tabulated quadrupole moment Q (Stone, IAEA, INDC(NDS)-0833, 2021). A site's number counts its element's sites in the structure's order.", "The gradients are those of the magnetic state, whose order, uneven filling of the orbitals or slight distortion can give a site a gradient or an asymmetry that the structure's symmetry forbids. Where it makes a site's atoms differ, the largest is given. An NQR line leaves out the hyperfine field of that order, which would split it.", "The remaining notes are on the crystal's structure and ground state.", "r²SCAN can choose the wrong magnetic order, or give one to a crystal that really has none."], "caution": "The crystal's structure or ground state is in some doubt; see the notes after the results.", "structure": {"cell": {"a": 5.244, "b": 8.795, "c": 5.247, "beta": 112.06}, "sites": [["Cu", "2a", 0, 0, 0], ["Mg", "2d", 0, 0.5, 0.5], ["Mg", "4g", 0, 0.3356, 0], ["Mg", "4h", 0, 0.1631, 0.5], ["O", "4i", 0.266, 0, 0.7349], ["O", "8j", 0.2433, 0.1667, 0.2465]], "relaxed_in": "r²SCAN", "starting_structure": "a calculated one from the Alexandria database"}, "values": {"sites": {"Cu": {"Vzz_1e21_V_per_m2": -20.7, "asymmetry": 0.02, "Vzz_axis": "at 90° to its shortest bond (to O)", "isotope": "63Cu", "quadrupole_coupling_size_MHz": 110, "highest_NQR_line_MHz": 55.1}, "Mg1": {"Vzz_1e21_V_per_m2": -0.96, "asymmetry": 0.13, "isotope": "25Mg", "quadrupole_coupling_size_MHz": 4.63, "highest_NQR_line_MHz": 1.38}, "Mg2": {"Vzz_1e21_V_per_m2": 1.55, "asymmetry": 0.04, "isotope": "25Mg", "quadrupole_coupling_size_MHz": 7.47, "highest_NQR_line_MHz": 2.24}, "Mg3": {"Vzz_1e21_V_per_m2": 0.82, "asymmetry": 0.2, "isotope": "25Mg", "quadrupole_coupling_size_MHz": 3.95, "highest_NQR_line_MHz": 1.18}, "O1": {"Vzz_1e21_V_per_m2": 0.25, "asymmetry": 0.47, "isotope": "17O", "quadrupole_coupling_size_MHz": 0.155, "highest_NQR_line_MHz": 0.045}, "O2": {"Vzz_1e21_V_per_m2": 4.47, "asymmetry": 0.28, "isotope": "17O", "quadrupole_coupling_size_MHz": 2.77, "highest_NQR_line_MHz": 0.817}}}, "ground_state": {"method": "r²SCAN", "program": "dft", "energy_above_hull_meV_per_atom": 42, "magnetic_order": "antiferromagnetic"}, "notes_on_the_results": {"notes": ["By Löwdin's projections, Cu's d orbitals hold 9.34 electrons, and dxy + dx²−y² − (dxz + dyz)/2 − dz² is −0.62, with z along the axis of Vzz. These counts move charge from anions to cations, so they compare only between sites with like neighbours, and to about 0.03 electron. A positive imbalance makes Vzz more positive, but uneven p orbitals, which aren't counted, often outweigh it.", "The remaining notes are on the crystal's structure and ground state.", "Without a U, the gap in r²SCAN of a compound with moments on an open d shell can be several times too narrow."]}, "run_times": {"this_property": ["r²SCAN single point with electric field gradients (24 atoms, 196 k-points, spin-polarised): 18 s on 16 vCPUs (AMD EPYC).", "r²SCAN single point (24 atoms, 196 k-points, spin-polarised): 17 s on 16 vCPUs (AMD EPYC).", "Together these used 9.3 vCPU-minutes."]}}